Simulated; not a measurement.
{"formula": "Ba7Zr(BO3)6", "space_group": "R-3", "property": "point defect", "of": {"defect": "F on O's site", "site": ["O", "18f", 0.0443, 0.8656, 0.1677]}, "method": {"name": "r²SCAN supercell at one k-point, searched from several starting structures in PBEsol, corrected for its size, and set against HSE06's band edges", "program": "VASP 6.6.1, with our DFT code for the band edges and the permittivity, and pydefect 0.10.1 for the correction"}, "notes": ["The remaining notes are on the crystal's structure and ground state.", "The gap in r²SCAN is typically 20 to 30% too narrow, by our tests."], "caution": "Some of these results are doubtful; see the notes after them.", "structure": {"cell": {"a": 13.146, "c": 9.697}, "sites": [["Ba", "3a", 0, 0, 0], ["Ba", "18f", 0.0396, 0.4667, 0.309], ["Zr", "3b", 0, 0, 0.5], ["B", "18f", 0.0583, 0.1952, 0.248], ["O", "18f", -0.0032, 0.7459, 0.7961], ["O", "18f", 0.0382, 0.1495, 0.3839], ["O", "18f", 0.0443, 0.8656, 0.1677]], "relaxed_in": "r²SCAN", "starting_structure": "a guess, made by putting other elements into another crystal's structure, and relaxing or resizing it with learned potentials"}, "values": {"host_band_gap_eV": 5.74, "stable_charges": [1], "further_charges_may_be_stable": true, "transition_levels": [], "formation_energy_with_fermi_level_at_valence_band_top_eV": {"+1": -2.41}, "formation_energy_with_fermi_level_in_mid_gap_eV": 0.46, "growth_for_these_energies": {"favours_the_defect": "most", "chemical_potentials_from_elements_at_0_K_eV": {"F": -5.19, "O": -4.42}, "in_equilibrium_with": ["solid BaB₆ from the Materials Project", "solid ZrB₂ from the Materials Project", "solid BaF₂ from the Materials Project", "solid Ba₃B₆O₁₁F₂ from the Materials Project"]}}, "ground_state": {"method": "r²SCAN", "program": "our DFT code", "energy_above_hull_meV_per_atom": 0, "magnetic_order": "none"}, "notes_on_the_results": {"notes": ["Charges from +1 to −3 were calculated, in a supercell of 64 atoms whose images lie 10.0 Å apart. There, at one mean-value k-point, away from Γ, VASP relaxed 20 defect structures with PBEsol, and then, with r²SCAN, the best at each charge that the defect held. A relaxation stops, often at its first step in the second functional, once it is predicted to gain under 4 meV more in the first or 8 meV in the second, and that gain is counted. One that runs out of steps may have up to 50 meV left. The size correction (after Kumagai and Oba) uses a static permittivity of 12.1 to 12.5 by axis. Of three sites it is on the one that is lowest at a charge of +1, by 0.01 and 0.49 eV in PBEsol. Its other charges were started only there, and on another site its levels may differ.", "Aligned by the mean electrostatic potential, HSE06's valence-band top lies 0.82 eV below r²SCAN's, and its conduction-band bottom 0.39 eV above r²SCAN's, whose gap is 4.53 eV with the supercell's settings. Unless it is said below, a deep level stays put while those edges move, so its depth changes by that edge's shift.", "At a charge of +1, it has 1 B at 1.48 Å, where O had 1 B at 1.37 Å. At a charge of −1, it has 4 Ba at 2.55 to 2.67 Å, 3 O at 2.83 to 3.10 Å and 2 B at 2.93 to 2.97 Å, where O had 1 B at 1.37 Å and 3 Ba at 2.61 to 2.70 Å, and lies 1.1 Å off the site. At a charge of −2, with one unpaired electron and 57% of the atoms' spin on one Zr, it has 4 Ba at 2.54 to 2.65 Å, 3 O at 2.80 to 3.08 Å and 2 B at 2.95 to 3.10 Å, where O had 1 B at 1.37 Å and 3 Ba at 2.61 to 2.70 Å, and lies 1.2 Å off the site, and one B atom has moved 0.7 Å away from the defect's site.", "At a charge of −3 it or the atoms near it can rearrange, but the best such structure that was found misses being stable by 0.71 eV where it comes nearest: it has 4 Ba at 2.53 to 2.69 Å, 3 O at 2.80 to 3.00 Å and 2 B at 2.89 to 2.98 Å, where O had 1 B at 1.37 Å, 1 O at 2.41 Å and 3 Ba at 2.61 to 2.70 Å, and lies 1.1 Å off the site, and one O atom has moved 1.7 Å off its site.", "The following capture's numbers are only for information, and aren't settled, since the energy of one of its two charges isn't. At a charge of −1 the defect can capture a hole from the valence-band top, which frees 4.07 eV. The atoms then move, by 4.2 amu^½ Å in mass-weighted distance, and give 1.26 eV to phonons, so the emission peaks at 2.81 eV. Of that relaxation, 0.43 eV is the correction for the cell's size, mostly for the ions' polarisation beyond it. The motion and its forces are only those within the cell. By the forces that set off that motion, the phonons' mean energy is 91 meV, and so the Huang–Rhys factor is 14. That makes the band 0.80 eV wide at half its height in the cold, and 0.82 eV at 300 K. The two states' parabolas cross 1.6 eV up, which is the classical barrier to capture without light. Any error in HSE06's gap passes into these energies. This capture is at the level (0/−1), 4.07 eV above the valence-band top and 1.67 eV below the conduction-band bottom. That isn't among the levels above, since the state at a charge of 0 misses being stable by 0.15 eV where it comes nearest. In that state, with one unpaired electron and 49% of the atoms' spin on one B, it has 4 Ba at 2.57 to 2.74 Å, 2 B at 2.78 to 2.92 Å and 2 O at 2.87 to 2.95 Å, where O had 1 B at 1.37 Å and 3 Ba at 2.61 to 2.70 Å, and lies 1.0 Å off the site.", "A charge more negative than −1 would be unusual for this defect, and isn't counted. Its last electrons may be trapped on the host's atoms beside it. At a charge of −1, but for the move of the conduction-band bottom to HSE06's, electrons are bound hardly more deeply than in the perfect crystal, if at all, and may lie on the host. So that charge isn't counted. Whether a charge more negative than +1 is stable isn't known, since that turns on an energy that this method can't give.", "These numbers aren't settled, and are only for information. With the Fermi level at the valence-band top, the formation energy came out at 1.95 eV at a charge of 0, 6.02 eV at −1, 11.47 eV at −2 and 17.92 eV at −3. Counted from the valence-band top, the runs put the level (+1/−1) at 4.22 eV and the level (−1/−2) at 5.46 eV.", "F₂ and O₂ are taken as no richer than at 1000 K and 1 bar, and all else is at 0 K. With the Fermi level less than 2.41 eV above the valence-band top its energy is below zero, so it would form until it had pushed the Fermi level back.", "Only the nearest neighbours are listed, so longer bonds may be left out. HSE06 often makes so wide a gap too narrow, by a few tenths of an eV or, in the widest, by over 2 eV, so levels may lie further from one edge or both than is given, and one just inside the true gap may be missed. The edges' error also passes into the formation energies of charged states, and of those with a shallow or localised carrier."], "on_the_method": {"known_error": "Twenty donors' levels were 0.15 eV from measured ones on average, but the seven deeper than 0.1 eV were 0.4 off and the worst 1.4; formation energies were 0.5 eV off for Schottky and Frenkel pairs, nearly all in halides, and a like calculation of neutral oxygen vacancies was 0.8 eV off."}}, "run_times": {"this_property": ["Our DFT code, r²SCAN single point (32 atoms, 3×3×3 k-mesh): 19 s on 4 vCPUs (Intel Xeon).", "Our DFT code, HSE06 single point with band energies (32 atoms, 3×3×3 k-mesh, bands at 1 k-point): 2.6 min on 16 vCPUs (AMD EPYC).", "Our DFT code, r²SCAN single point with band energies (32 atoms, 54 k-points, bands at 4 k-points): 10 s on 16 vCPUs (AMD EPYC).", "Our DFT code, r²SCAN DFPT Γ-point phonons, permittivity and Born charges with their ground state (32 atoms, 3×3×3 k-mesh, further k-points of its own for the field's response): 58 s on 16 vCPUs (AMD EPYC).", "pydefect, finite-size charge corrections, 22 runs: 2 to 3 s each on 4 vCPUs (AMD EPYC), summing to 57 s.", "Its runs, timed or not, include those on the perfect crystal, and any on an element, but not those behind its hull of competing phases."]}}